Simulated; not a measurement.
{"step": "Hf(N(CH3)2)* → Hf* + N(CH3)2*", "face": "HfN(100)", "about": "Part of a network of reactions for the thermal atomic layer deposition of HfN on itself. The slab was cut from the crystal at rev-vdW-DF2's lattice (a = 4.529 Å), and is 6.9 Å thick, with its lowest 50% of atoms held and Hf and N outermost. In rev-vdW-DF2 it had the lowest surface energy of 6 endings with the film's own formula, of 6 low-index faces that aren't polar, each in its smallest cell. In rev-vdW-DF2's tests of this slab with Cl, CO and an adatom, a finer k-mesh than the energies' moved an energy of adsorption by up to 0.02 eV (1.1%), a wider cell (where the site was the same) by 0.01 eV (0.6%), and more held layers by 0.07 eV (3.0%), where the percentages are of those energies' mean size. Its low work function can bring the program's warning of density in the vacuum, but 7.5 Å more vacuum moved the energies of NH₃, NH₂ and Br by at most 0.001 eV (0.1% of their binding). Vibrations are taken on a rigid slab, so by the reduced mass the stretch of a bond to one of its N, other than H's, can be a quarter or more too low.", "method": "Plane-wave PAW DFT in our DFT code. rev-vdW-DF2 made the structures and vibrations, from starts that learned potentials proposed, and r²SCAN+rVV10, optB88-vdW and RPBE are single points on those structures. optB88-vdW is close kin to rev-vdW-DF2, so their agreement shows little, and RPBE has no dispersion, so it binds large fragments too weakly. A star marks what is adsorbed. Each fragment is alone in its cell on a clean face, where a film that grows is crowded and rough. Energies are electronic, with no zero-point energy unless they say so. The slab is Hf40N40, with its lowest 40 atoms held, in a cell of 1.03 nm² by 25 Å, with a dipole correction. Its k-mesh is 2×2 shifted for structures and 3×3 for energies, which are extrapolated from a Gaussian smearing of 0.2 eV. Each energy had a search for lower electronic states. rev-vdW-DF2's also tested for a magnet, and the other methods have spin only where it found one. Wavenumbers are with the slab held still, so by the reduced mass the stretch of a bond to one of its atoms is too low, by up to about half where that atom is much the lighter. Reactants and products are each at their lowest found, and apart, from runs that aren't among those timed here. Atoms count as bonded within 1.22 times the sum of their covalent radii plus 0.1 Å, and hollows of different stacking aren't told apart.", "search": "The learned potential PET-MAD began 18 scans and 40 guesses with the bonds half made, and refined the lowest, which it also tried at 24 other places. Another learned potential climbed from 32 copies of the lowest tops. DFT tried 1 of the lowest paths, and a lower one may exist. Moves between sites and conformers are taken to be faster than the step. One calculator jumped between all these structures, which is the likely cause of any warning on its trajectory's energy.", "known_errors": ["Against 15 barriers of small molecules on Ru, Rh, Ir and NiAl, derived from measurements (three are those of functionals that match molecular beams, one of them RPBE), the mean absolute error was 0.41 eV (46% of the mean size) in rev-vdW-DF2, 0.50 (55%) in r²SCAN+rVV10, 0.35 (39%) in optB88-vdW and 0.16 (18%) in RPBE. On average rev-vdW-DF2 put the 7 from the gas 0.56 eV (77%) too low, the 5 splittings on the surface 0.29 eV (31%) too low and the 3 recombinations 0.28 eV (22%) too high. In rev-vdW-DF2, 29 differences between them of over 0.2 eV (0.87 on average) were 58% off, and 86% had the right sign. So rev-vdW-DF2 missed our pass mark (0.2 eV and 25%, with differences under 50% off and 85% right in sign). RPBE met it. Trends between faces are barely tested. No measured case had a halogen, a precursor or a large ligand, or was on Mo or a silicide.", "In all 26 whole reactions that were checked against tabulated enthalpies (of metal halides, carbonyls and RuO₄), all four methods put the way from the gaseous precursor to the film too far uphill, by a mean 1.6 to 1.9 eV a molecule (47% to 57% of the mean size). Their spread doesn't show this error, and how it's shared among the steps is unknown.", "A random 162 steps were searched again on PET-MAD alone, about three times as hard and from another seed. In rev-vdW-DF2 its top was over 0.1 eV lower (about 14% of a typical barrier) in 24, and that much higher in 11. Only 10 of the lower ones were converged saddles that lead to the products, and those were at most 0.5 eV lower.", "As a test of the program alone, VASP made r²SCAN+rVV10 single points on the same structures for 1099 steps of smaller fragments without spin. Its barriers differed from our DFT code's by a mean 0.004 eV (0.6% of their mean size), and by at most 0.03."], "outcome": "The top is a saddle that was converged on DFT's forces, with a negative curvature along its mode. DFT relaxations from its two sides gave the structures before and after it. Those could stop at 0.05 eV/Å, so either may be a shelf and no true minimum.", "top_above_the_reactants_eV": {"rev-vdW-DF2": 1.23, "r²SCAN+rVV10": 1.25, "optB88-vdW": 1.19, "RPBE": 1.16, "range": "0.09 eV, 7% of their mean size (0.06 eV without RPBE)"}, "reaction_energy_eV": {"rev-vdW-DF2": 0.92, "r²SCAN+rVV10": 0.87, "optB88-vdW": 0.85, "RPBE": 0.63, "range": "0.29 eV, 35% of their mean size (0.07 eV without RPBE)", "signs": "agree"}, "rates": {"about": "By transition-state theory, at kT/h over the highest in free energy of the top and the two sides, with no tunnelling, diffusion or count of equivalent paths. Where two fragments meet, a constant is per site, and is to be multiplied by both coverages. The adsorbate's atoms vibrate harmonically on a rigid slab, with imaginary modes and those under 50 cm⁻¹ raised to that, which understates the entropy of what is loosely bound.", "°C": [200, 300, 400], "forward": {"rev-vdW-DF2_zero_point_change_to_the_top_eV": -0.04, "rev-vdW-DF2_prefactor_over_the_top_at_300_°C_per_s": "3.2e+12", "log10_rate_constant_per_s": {"rev-vdW-DF2": [-0.2, 2.1, 3.6], "r²SCAN+rVV10": [-0.4, 1.9, 3.5], "optB88-vdW": [0.2, 2.4, 3.9], "RPBE": [0.6, 2.7, 4.2], "range": [1.0, 0.8, 0.7], "range_without_RPBE": [0.6, 0.5, 0.4]}}, "backward": {"rev-vdW-DF2_zero_point_change_to_the_top_eV": -0.01, "rev-vdW-DF2_prefactor_over_the_top_at_300_°C_per_s": "1.8e+11", "log10_rate_constant_per_s": {"rev-vdW-DF2": [8.0, 8.6, 9.0], "r²SCAN+rVV10": [7.3, 8.0, 8.5], "optB88-vdW": [7.7, 8.3, 8.7], "RPBE": [5.7, 6.7, 7.3], "range": [2.3, 1.9, 1.7], "range_without_RPBE": [0.7, 0.6, 0.5]}}}, "in_rev-vdW-DF2": {"apart": {"Hf(N(CH3)2)*": "Hf to 4 Hf and 1 N; N to 1 Hf", "Hf*": "Hf to 4 Hf and 1 N", "N(CH3)2*": "N to 1 Hf"}, "along_the_path": {"before": {"eV_against_the_top_on_the_structures_mesh": -1.22, "parting_Hf1–N6_Å": 2.19, "bonded": "Hf to 4 Hf and 1 N; N to 1 Hf"}, "top": {"eV_against_the_top_on_the_structures_mesh": 0.0, "parting_Hf1–N6_Å": 3.25, "bonded": "Hf to 4 Hf and 1 N; N to 1 Hf"}, "after": {"eV_against_the_top_on_the_structures_mesh": -0.19, "parting_Hf1–N6_Å": 3.91, "bonded": "Hf to 4 Hf and 1 N; N to 2 Hf"}}, "at_the_top": {"bonds_to_the_slab_Å": {"Hf1–N(s)": [2.07], "Hf1–Hf(s)": [3.04, 3.06, 3.07, 3.1], "N6–Hf(s)": [2.29]}, "own_bonds_Å": {"C2–N6": 1.44, "N6–C7": 1.46}, "bader_charge_e": -0.37, "bader_charges_e": {"Hf1": 0.37, "C2": 0.33, "N6": -1.15, "C7": 0.32}, "work_function_eV": {"clean": 2.87, "with_it": 2.84}, "d_band_centre_of_the_bonded_atoms_when_clean_eV": 1.44, "moment_of_the_cell_μB": 1.19, "largest_move_of_a_slab_atom_Å": 0.22, "wavenumbers_cm-1": "98i 63 72 103 130 149 175 244 259 267 296 481 905 1014 1058 1090 1124 1176 1355 1372 1386 1415 1424 1436 2500 2809 2856 2864 2918 2958", "structure_Å": "Hf1 0.00 0.00 2.01; C2 2.98 0.40 2.95; H3 2.03 0.33 3.57; H4 2.92 1.34 2.38; H5 3.79 0.48 3.71; N6 3.17 -0.73 2.07; C7 3.39 -1.92 2.90; H8 3.67 -2.78 2.28; H9 4.21 -1.76 3.63; H10 2.49 -2.20 3.48; Hf(s) 2.11 -1.07 0.07; Hf(s) -0.98 -2.12 -0.03; Hf(s) 1.05 2.00 -0.07; Hf(s) -2.05 0.96 -0.03; N(s) 0.03 -0.06 -0.06"}}, "run_times": ["a search for a fragment's poses with the learned potential PET-MAD (90 atoms): 448 s on 16 vCPUs (Intel Xeon).", "a search for a step's saddles with the learned potential PET-MAD (90 atoms): 739 s on 16 vCPUs (Intel Xeon).", "rev-vdW-DF2 search for a saddle and its ends in our DFT code, with the learned potential PET-MAD choosing the steps (90 atoms): 2,022 s on 16 vCPUs (Intel Xeon).", "rev-vdW-DF2 relaxation of a slab in our DFT code (80 atoms): 41 s on 16 vCPUs (AMD EPYC).", "rev-vdW-DF2 single point on a slab in our DFT code, with a search for lower electronic states, 3 runs (80 to 90 atoms): 50 to 1,080 s each on 16 vCPUs (AMD EPYC, Intel Xeon).", "r²SCAN+rVV10 single point on a slab in our DFT code, with a search for lower electronic states, 2 runs (80 to 90 atoms): 185 to 1,263 s each on 16 vCPUs (AMD EPYC).", "optB88-vdW single point on a slab in our DFT code, with a search for lower electronic states, 2 runs (80 to 90 atoms): 68 to 1,469 s each on 16 vCPUs (AMD EPYC, Intel Xeon).", "RPBE single point on a slab in our DFT code, with a search for lower electronic states, 2 runs (80 to 90 atoms): 60 to 584 s each on 16 vCPUs (AMD EPYC).", "searches for saddles and their ends with a learned potential, and not DFT (90 atoms): 30 s on one shared H100.", "rev-vdW-DF2 force constants of an adsorbate by finite differences in our DFT code, 2 runs (90 atoms): 991 to 2,179 s each on 16 vCPUs (AMD EPYC, Intel Xeon)."]}